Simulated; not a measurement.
{"step": "CF* → C* + F*", "face": "Rh(111)", "about": "Part of a network of reactions for the thermal atomic layer deposition of Rh on itself. The slab was cut from the crystal at rev-vdW-DF2's lattice (a = 3.811 Å), and is 6.6 Å thick, with its lowest 50% of atoms held. In rev-vdW-DF2's tests of this slab with Cl, CO and an adatom, a finer k-mesh than the energies' moved an energy of adsorption by up to 0.01 eV (0.6%), a wider cell (where the site was the same) by 0.04 eV (2.1%), and more held layers by 0.06 eV (3.0%), where the percentages are of those energies' mean size. The clean slab has no moment in rev-vdW-DF2, but r²SCAN+rVV10 has a magnetic state that is 3 meV an atom lower, which isn't used.", "method": "Plane-wave PAW DFT in our DFT code. rev-vdW-DF2 made the structures and vibrations, from starts that learned potentials proposed, and r²SCAN+rVV10, optB88-vdW and RPBE are single points on those structures. optB88-vdW is close kin to rev-vdW-DF2, so their agreement shows little, and RPBE has no dispersion, so it binds large fragments too weakly. A star marks what is adsorbed. Each fragment is alone in its cell on a clean face, where a film that grows is crowded and rough. Energies are electronic, with no zero-point energy unless they say so. The slab is Rh64, with its lowest 32 atoms held, in a cell of 1.01 nm² by 22.5 Å, with a dipole correction. Its k-mesh is 2×2 shifted for structures and 3×3 shifted for energies, which are extrapolated from a Gaussian smearing of 0.2 eV. Each energy had a search for lower electronic states. rev-vdW-DF2's also tested for a magnet, and the other methods have spin only where it found one. Wavenumbers are with the slab held still, so by the reduced mass the stretch of a bond to one of its atoms is too low, by up to about half where that atom is much the lighter. Reactants and products are each at their lowest found, and apart, from runs that aren't among those timed here. Atoms count as bonded within 1.22 times the sum of their covalent radii plus 0.1 Å, and hollows of different stacking aren't told apart.", "search": "The learned potential PET-MAD began 18 scans and 40 guesses with the bonds half made, and refined the lowest, which it also tried at 24 other places. Another learned potential climbed from 32 copies of the lowest tops. DFT tried 3 of the lowest paths, and a lower one may exist. Moves between sites and conformers are taken to be faster than the step. One calculator jumped between all these structures, which is the likely cause of any warning on its trajectory's energy.", "known_errors": ["Against 15 barriers of small molecules on Ru, Rh, Ir and NiAl, derived from measurements (three are those of functionals that match molecular beams, one of them RPBE), the mean absolute error was 0.41 eV (46% of the mean size) in rev-vdW-DF2, 0.50 (55%) in r²SCAN+rVV10, 0.35 (39%) in optB88-vdW and 0.16 (18%) in RPBE. On average rev-vdW-DF2 put the 7 from the gas 0.56 eV (77%) too low, the 5 splittings on the surface 0.29 eV (31%) too low and the 3 recombinations 0.28 eV (22%) too high. In rev-vdW-DF2, 29 differences between them of over 0.2 eV (0.87 on average) were 58% off, and 86% had the right sign. So rev-vdW-DF2 missed our pass mark (0.2 eV and 25%, with differences under 50% off and 85% right in sign). RPBE met it. Trends between faces are barely tested. No measured case had a halogen, a precursor or a large ligand, or was on Mo or a silicide.", "A random 162 steps were searched again on PET-MAD alone, about three times as hard and from another seed. In rev-vdW-DF2 its top was over 0.1 eV lower (about 14% of a typical barrier) in 24, and that much higher in 11. Only 10 of the lower ones were converged saddles that lead to the products, and those were at most 0.5 eV lower.", "As a test of the program alone, VASP made r²SCAN+rVV10 single points on the same structures for 1099 steps of smaller fragments without spin. Its barriers differed from our DFT code's by a mean 0.004 eV (0.6% of their mean size), and by at most 0.03."], "outcome": "The top is a saddle that was converged on DFT's forces, with a negative curvature along its mode. DFT relaxations from its two sides gave the structures before and after it. Those could stop at 0.05 eV/Å, so either may be a shelf and no true minimum.", "top_above_the_reactants_eV": {"rev-vdW-DF2": 1.49, "r²SCAN+rVV10": 1.49, "optB88-vdW": 1.47, "RPBE": 1.56, "range": "0.09 eV, 6% of their mean size (0.02 eV without RPBE)"}, "reaction_energy_eV": {"rev-vdW-DF2": 0.44, "r²SCAN+rVV10": 0.21, "optB88-vdW": 0.41, "RPBE": 0.61, "range": "0.40 eV, 96% of their mean size (0.23 eV without RPBE)", "signs": "agree"}, "rates": {"about": "By transition-state theory, at kT/h over the highest in free energy of the top and the two sides, with no tunnelling, diffusion or count of equivalent paths. Where two fragments meet, a constant is per site, and is to be multiplied by both coverages. The adsorbate's atoms vibrate harmonically on a rigid slab, with imaginary modes and those under 50 cm⁻¹ raised to that, which understates the entropy of what is loosely bound.", "°C": [200, 300, 400], "forward": {"rev-vdW-DF2_zero_point_change_to_the_top_eV": -0.05, "rev-vdW-DF2_prefactor_over_the_top_at_300_°C_per_s": "8.9e+12", "log10_rate_constant_per_s": {"rev-vdW-DF2": [-2.4, 0.3, 2.2], "r²SCAN+rVV10": [-2.4, 0.3, 2.2], "optB88-vdW": [-2.2, 0.5, 2.4], "RPBE": [-3.2, -0.3, 1.7], "range": [1.0, 0.8, 0.7], "range_without_RPBE": [0.2, 0.2, 0.2]}}, "backward": {"rev-vdW-DF2_zero_point_change_to_the_top_eV": -0.01, "rev-vdW-DF2_prefactor_over_the_top_at_300_°C_per_s": "4.4e+12", "log10_rate_constant_per_s": {"rev-vdW-DF2": [1.6, 3.5, 4.9], "r²SCAN+rVV10": [-0.8, 1.5, 3.2], "optB88-vdW": [1.5, 3.4, 4.8], "RPBE": [2.6, 4.4, 5.6], "range": [3.4, 2.9, 2.4], "range_without_RPBE": [2.4, 2.0, 1.7]}}}, "in_rev-vdW-DF2": {"apart": {"CF*": "C to 3 Rh", "C*": "C to 3 Rh", "F*": "F to 3 Rh"}, "along_the_path": {"before": {"eV_against_the_top_on_the_structures_mesh": -1.48, "parting_C1–F2_Å": 1.33, "bonded": "C to 3 Rh"}, "top": {"eV_against_the_top_on_the_structures_mesh": 0.0, "parting_C1–F2_Å": 1.92, "bonded": "C to 3 Rh; F to 1 Rh"}, "after": {"eV_against_the_top_on_the_structures_mesh": -0.95, "parting_C1–F2_Å": 3.81, "bonded": "C to 3 Rh; F to 2 Rh"}}, "at_the_top": {"bonds_to_the_slab_Å": {"C1–Rh(s)": [1.87, 1.87, 1.96], "F2–Rh(s)": [2.14]}, "bader_charge_e": -0.72, "bader_charges_e": {"C1": -0.19, "F2": -0.53}, "work_function_eV": {"clean": 5.43, "with_it": 5.92}, "d_band_centre_of_the_bonded_atoms_when_clean_eV": -1.77, "largest_move_of_a_slab_atom_Å": 0.12, "wavenumbers_cm-1": "215i 84 328 451 505 556", "structure_Å": "C1 0.00 0.00 1.03; F2 -0.03 1.51 2.22; Rh(s) -1.43 -0.74 0.07; Rh(s) 1.43 -0.74 0.08; Rh(s) -0.01 1.72 0.08"}}, "run_times": ["a search for a fragment's poses with the learned potential PET-MAD (66 atoms): 102 s on 16 vCPUs (AMD EPYC).", "a search for a step's saddles with the learned potential PET-MAD (66 atoms): 352 s on 16 vCPUs (Intel Xeon).", "rev-vdW-DF2 search for a saddle and its ends in our DFT code, with the learned potential PET-MAD choosing the steps (66 atoms): 662 s on 16 vCPUs (AMD EPYC).", "rev-vdW-DF2 relaxation of a slab in our DFT code (64 atoms): 27 s on 16 vCPUs (AMD EPYC).", "rev-vdW-DF2 single point on a slab in our DFT code, with a search for lower electronic states, 3 runs (64 to 66 atoms): 21 to 291 s each on 16 vCPUs (AMD EPYC).", "r²SCAN+rVV10 single point on a slab in our DFT code, with a search for lower electronic states, 2 runs (64 to 66 atoms): 103 to 180 s each on 16 vCPUs (AMD EPYC, Intel Xeon).", "optB88-vdW single point on a slab in our DFT code, with a search for lower electronic states, 2 runs (64 to 66 atoms): 43 to 98 s each on 16 vCPUs (AMD EPYC, Intel Xeon).", "RPBE single point on a slab in our DFT code, with a search for lower electronic states, 2 runs (64 to 66 atoms): 26 to 31 s each on 16 vCPUs (AMD EPYC).", "searches for saddles and their ends with a learned potential, and not DFT (66 atoms): 25 s on one shared H100.", "rev-vdW-DF2 force constants of an adsorbate by finite differences in our DFT code (66 atoms): 433 s on 16 vCPUs (Intel Xeon)."]}